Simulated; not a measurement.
{"formula": "TlCu3S2", "space_group": "C2/m", "property": "large polarons", "method": {"name": "r²SCAN, by Fröhlich's model and Feynman's solution of it, from the band masses, the Born charges and the vibrations at Γ", "program": "dft", "known_error": "In our tests on six simple semiconductors and halides, the electrons' coupling lay within 20% of the value that follows from measurements in five (listed by Devreese, arXiv:cond-mat/0004497) and was half of it in CuCl (whose measured phonon we took from memory), and holes, edges of d or f bands and compounds of Pb, Bi or Po weren't tested."}, "notes": ["The values leave out spin–orbit coupling.", "The remaining notes are on the crystal's structure and ground state.", "r²SCAN puts Cu's and Ag's filled d levels too high, so such a compound's gap is typically 0.6 to 1.1 eV too narrow, and can close.", "With spin–orbit coupling a gap in r²SCAN is usually too narrow, so it needn't be nearer the real one than the gap without."], "caution": "Some of these results are doubtful; see the notes after them.", "structure": {"cell": {"a": 14.425, "b": 3.808, "c": 8.417, "beta": 110.99}, "sites": [["Tl", "4i", 0.1393, 0, 0.0504], ["Cu", "4i", 0.0584, 0, 0.4046], ["Cu", "4i", 0.3131, 0, 0.5769], ["Cu", "4i", 0.4115, 0, 0.3625], ["S", "4i", 0.1865, 0, 0.6678], ["S", "4i", 0.4757, 0, 0.7681]], "relaxed_in": "r²SCAN", "starting_structure": "a calculated one from the Materials Project"}, "values": {"electron_frohlich_coupling": null, "electron_polaron_binding_meV": null, "electron_polaron_mass_m_e": null, "hole_frohlich_coupling": null, "hole_polaron_binding_meV": null, "hole_polaron_mass_m_e": null, "mean_longitudinal_polar_phonon_meV": null}, "ground_state": {"method": "r²SCAN", "program": "dft", "energy_above_hull_meV_per_atom": 9, "magnetic_order": "none"}, "notes_on_the_results": {"notes": ["A vibration at Γ is too near zero to tell whether the crystal would distort. It lies at 19i cm⁻¹, and its kinetic energy is 78% Cu and 22% S. The model can't be solved with that vibration. ε∞, which doesn't depend on the vibrations, is 11.48.", "The remaining notes are on the crystal's structure and ground state.", "Learned potentials relaxed some other structures of this formula and put them higher, and DFT didn't calculate them, so one may still be lower."]}, "run_times": {"this_property": ["r²SCAN DFPT Γ-point phonons, permittivity and Born charges with their ground state (12 atoms, 200 k-points, further k-points of its own for the field's response): 3.2 min on 16 vCPUs (Intel Xeon).", "r²SCAN DFPT Γ-point phonons with their ground state (12 atoms, 756 k-points): 5.9 min on 16 vCPUs (Intel Xeon).", "r²SCAN single point with band energies, 2 runs (12 atoms, 108 k-points): 9 s (bands at 197 k-points) and 17 s (bands at 196 k-points) on 16 vCPUs.", "r²SCAN single point with band energies, 4 runs (12 atoms, 108 k-points): from 11 s (bands at 1 k-point) to 15 s (bands at 26 k-points) on 4 vCPUs (Intel Xeon), summing to 54 s.", "Together these used 2.6 vCPU-hours."]}}